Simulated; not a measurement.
{"case": "B in place of Si at the interface of NiSi(101) on Si(111)", "method": "The results below are calculated by density functional theory, and not measured. Each follows the name of its functional. The learned potential PET-MAD relaxed 274 starting structures. From its lowest and displacements of the best, r²SCAN in our DFT code (PAW, 500 eV, Gaussian smearing of 0.1 eV) relaxed 34 to 0.02 eV/Å on a shifted 3×3 k-mesh, and gave the listed sites' values on 6×6. The slab has a dipole correction. Its two ends are held, at the distance that PET-MAD's relaxation or else the clean cell gave, unless r²SCAN's stress across it was over 0.3 GPa and so reset that. HSE06, also in our DFT code, ran on the whole cell at r²SCAN's structures. Its value is its difference from r²SCAN on 4×4, added to r²SCAN's. Taking that on 3×3 instead moves the energies and shifts that are given by up to 0.01 eV. For 4 of HSE06's sites our DFT code warned that a state with a gap or unpaired electrons might lie lower, which wasn't pursued. Band edges are the bulk crystal's in the same functional, placed in the cell by the potential at its atoms. For the lower density, only each region's lowest site, and any undistorted rival of a distorted one, were relaxed again by r²SCAN in a wider cell, with spin where they had it and values on 3×3. The meshes leave a change of under about 0.03 eV between the densities unresolved. A site has spin only where a moment is given. Nothing has spin–orbit coupling.", "check_against_measurements": "This method failed its check against measurements: r²SCAN missed 14 segregation and partition energies at silicides and germanides by 0.46 eV (root mean square), against 0.28 eV for guessing zero, though nearly all of those rest on one study each and about half weren't at equilibrium. Its shifts at the lowest site missed 22 measured changes in the effective barrier, mostly at unknown densities of dopant, by 0.26 eV, against 0.29 eV for guessing no change, and had the right sign for only 11 of the 15 that were 0.1 eV or more. No measurement tested the segregation energy from the semiconductor's interior, which site is lowest, the barriers themselves, or any value in HSE06 or at the lower density.", "numerical_checks": "In 24 cases at contacts, r²SCAN single points in VASP came within 0.08 eV of our DFT code's for one segregation energy each and any shift, and a finer k-mesh moved those by up to 0.04 eV. A longer search found no lower site for that energy but for a form of Se in Si that only a dense sheet can take. A slab thinner by a fifth moved four dopants' energies at one contact by up to 0.07 eV from the semiconductor's interior and 0.13 eV from the metal's.", "limits": "This is one ordered interface at 0 K, with one dopant atom in each cell. It has no steps, dislocations, vacancies, clusters or second phases, which can dominate a real sample, and nothing tests whether so much of the dopant would dissolve.", "interface": "Calculated figures here are r²SCAN's, unless another method is named. NiSi (MnP type, space group Pnma, with a = 5.11, b = 3.35 and c = 5.57 Å before straining) is laid with its (101) face on Si(111), and its [1 0 −1] direction along the semiconductor's [1 0 −1]. The semiconductor has r²SCAN's own lattice, and the contact is strained to fit it, by +1.9% along that direction and −0.4% across it. That leaves it under a mean tension of 2.4 GPa, which a relaxed film lacks. That stress lowers a dopant's energy inside the contact by about 0.08 eV for each 5 Å³ that it adds, and does the opposite for one that shrinks the crystal. This orientation was picked because it fits a small cell, and needn't be the one in which a real film grows. The Si ends in a plane of 4 Si. The next plane has 4 Si, and the one over it 4 Ni and 2 Si. At the interface, 3 Si lie off the contact's own sites, and are counted with it. The bonds from the semiconductor to the contact, up to 1.2 times the sum of the covalent radii, are 4 Si–Si of 2.31 to 2.40 Å. The slab has 29 Å of the semiconductor under 15 Å of the contact. The contact's far face is held on the strained crystal's sites, and is bare. Hydrogen closes every bond of the semiconductor's far face. The learned potential PET-MAD searched over where each crystal ends and how the two lie, with single atoms of Ni and Si added or removed, and r²SCAN relaxed 10 of its lowest structures. The lowest of those was taken. Short anneals with that potential then found no lower arrangement of the same atoms. The search may have missed a lower structure, and kept only abrupt ones, so any mixing or further reaction of the two crystals is left out. The structure wasn't compared with a measured one.", "definitions": "The segregation energy is that of the cell with B on the lowest site found at the interface, less that with it on the lowest found in one side's interior, both in place of Si. It is negative where the dopant prefers the interface, which reaches from about 4.6 Å under the boundary to 3.5 Å over it. The boundary is the height at which Si, below, meets NiSi. The energies in sites count from that lowest site at the interface. Every cell is neutral and has one dopant, so in an interior too the dopants form a sheet. Its carriers can pass to the other side, 1 to 2 nm away, so that reference isn't a bulk crystal's at a set Fermi level. The shift is the doped cell's barrier for electrons less the clean cell's, from the electrostatic potential at the deep atoms of each side, so that it includes any band bending in the first 1 to 2 nm. The barrier for holes changes by as much the other way. A barrier lies between the Fermi level and a band edge of bulk Si, and is negative where the Fermi level is in that band. B was also tried in place of Ni or as an interstitial, with DFT only where the potential put that near the lowest. Sites that replace different atoms are compared at the chemical potentials that the crystals Si and NiSi set.", "warnings": ["Some of these results are doubtful; see the notes after them."], "dopant_density_in_1e14_per_cm2": 1.95, "segregation_energy_eV": {"from the interior of Si": {"r2SCAN": -0.69, "HSE06": -0.84}, "from the interior of NiSi": {"r2SCAN": -1.05, "HSE06": -1.23}}, "electron_barrier_shift_eV": {"r2SCAN": 0.38, "HSE06": 0.61}, "lowest_site_at_the_interface": {"relaxed_in": "r2SCAN", "place": "the first atomic layer of Si", "sort": "in place of Si", "height_over_the_boundary_A": -1.2, "neighbours": "4 Si at 1.98 to 2.10 Å", "replaces_atom": 85}, "partition_energy_eV": {"inside NiSi less inside Si": {"r2SCAN": 0.36, "HSE06": 0.39}}, "barriers_eV": {"r2SCAN": {"clean": {"for electrons": 0.39, "for holes": 0.39}, "doped": {"for electrons": 0.77, "for holes": 0.01}}, "HSE06": {"clean": {"for electrons": 0.52, "for holes": 0.64}, "doped": {"for electrons": 1.13, "for holes": 0.03}}}, "at_a_lower_density_in_r2SCAN": {"dopant_density_in_1e14_per_cm2": 0.97, "segregation_energy_eV": {"from the interior of Si": -0.71, "from the interior of NiSi": -1.15}, "electron_barrier_shift_eV": 0.3, "neighbours_at_the_interface": "4 Si at 1.99 to 2.09 Å"}, "sites": [{"relaxed_in": "r2SCAN", "place": "the interior of Si", "sort": "in place of Si", "height_over_the_boundary_A": -14.5, "neighbours": "4 Si at 2.07 to 2.11 Å", "replaces_atom": 36, "counts_as_the_interface": false, "energy_eV": {"r2SCAN": 0.69, "HSE06": 0.84}, "raises_the_upper_ends_levels_against_the_lowers_by_eV": {"r2SCAN": -0.43}}, {"relaxed_in": "r2SCAN", "place": "the sixth atomic layer of Si", "sort": "in place of Si", "height_over_the_boundary_A": -8.2, "neighbours": "4 Si at 2.07 to 2.10 Å", "replaces_atom": 49, "counts_as_the_interface": false, "energy_eV": {"r2SCAN": 0.59}, "raises_the_upper_ends_levels_against_the_lowers_by_eV": {"r2SCAN": -0.39}}, {"relaxed_in": "r2SCAN", "place": "the third atomic layer of Si", "sort": "in place of Si", "height_over_the_boundary_A": -4.4, "neighbours": "4 Si at 2.04 to 2.10 Å", "replaces_atom": 74, "counts_as_the_interface": true, "energy_eV": {"r2SCAN": 0.4, "HSE06": 0.48}, "electron_barrier_shift_eV": {"r2SCAN": 0.39, "HSE06": 0.63}}, {"relaxed_in": "r2SCAN", "place": "the second atomic layer of Si", "sort": "in place of Si", "height_over_the_boundary_A": -2.0, "neighbours": "4 Si at 2.05 to 2.10 Å", "replaces_atom": 75, "counts_as_the_interface": true, "energy_eV": {"r2SCAN": 0.32}, "electron_barrier_shift_eV": {"r2SCAN": 0.39}}, {"relaxed_in": "r2SCAN", "place": "the first atomic layer of Si", "sort": "in place of Si", "height_over_the_boundary_A": -1.2, "neighbours": "4 Si at 1.98 to 2.10 Å", "replaces_atom": 85, "counts_as_the_interface": true, "energy_eV": {"r2SCAN": 0.0, "HSE06": 0.0}, "electron_barrier_shift_eV": {"r2SCAN": 0.38, "HSE06": 0.61}}, {"relaxed_in": "r2SCAN", "place": "the first atomic layer of Si", "sort": "in place of Si", "height_over_the_boundary_A": -1.2, "neighbours": "4 Si at 2.05 to 2.10 Å", "replaces_atom": 76, "counts_as_the_interface": true, "energy_eV": {"r2SCAN": 0.26}, "electron_barrier_shift_eV": {"r2SCAN": 0.38}}, {"relaxed_in": "r2SCAN", "place": "the first atomic layer of NiSi", "sort": "in place of Si", "height_over_the_boundary_A": 1.0, "neighbours": "1 Ni at 1.95 Å and 2 Si at 2.04 Å", "replaces_atom": 86, "counts_as_the_interface": true, "energy_eV": {"r2SCAN": 0.19}, "electron_barrier_shift_eV": {"r2SCAN": 0.25}}, {"relaxed_in": "r2SCAN", "place": "the interface", "sort": "as an interstitial", "height_over_the_boundary_A": 1.7, "neighbours": "2 Ni at 1.97 to 2.02 Å and 3 Si at 1.98 to 2.09 Å", "counts_as_the_interface": true, "energy_eV": {"r2SCAN": 0.09}, "electron_barrier_shift_eV": {"r2SCAN": 0.05}}, {"relaxed_in": "r2SCAN", "place": "the interior of NiSi", "sort": "in place of Si", "height_over_the_boundary_A": 7.9, "neighbours": "6 Ni at 2.03 to 2.34 Å", "replaces_atom": 112, "counts_as_the_interface": false, "energy_eV": {"r2SCAN": 1.05, "HSE06": 1.23}}, {"relaxed_in": "r2SCAN", "place": "the interior of NiSi", "sort": "in place of Si", "height_over_the_boundary_A": 8.4, "neighbours": "6 Ni at 2.09 to 2.30 Å", "replaces_atom": 136, "counts_as_the_interface": false, "energy_eV": {"r2SCAN": 1.14}}], "change_in_an_electrons_potential_energy": {"about": "In r²SCAN, with the dopant on that lowest site: the median over the other atoms in slices of 4 Å, against the deep atoms of Si.", "height_over_the_boundary_A": [-30, -27, -23, -18, -14, -10, -6, -2, 2, 6, 10, 14, 16], "eV": [-0.01, -0.01, 0.0, 0.01, 0.02, 0.05, 0.13, 0.04, -0.33, -0.37, -0.38, -0.38, -0.38]}, "structures": {"about": "Cartesian positions in Å, both relaxed in r²SCAN. The doped one has the lowest site at the interface, and began from PET-MAD's relaxed structure. Atoms count from 1.", "cell": [[0.0, 6.6678, 0.0], [-7.6993, 0.0, 0.0], [0.0, 0.0, 60.8106]], "boundary_z": 38.18, "held_atoms": [1, 2, 8, 9, 15, 16, 22, 23, 29, 30, 31, 32, 126, 127, 128, 129, 130, 131, 132, 133, 145, 146, 147, 148, 149, 150, 151, 152], "clean": ["Si -5.764 3.333 7.995", "Si -3.839 4.444 8.755", "Si -3.841 4.445 11.110", "Si -1.916 5.556 11.897", "Si -1.918 5.556 14.254", "Si -7.692 6.667 15.041", "Si -7.694 6.668 17.399", "Si -7.689 6.666 7.995", "Si -5.764 1.110 8.755", "Si -5.766 1.111 11.110", "Si -3.841 2.222 11.897", "Si -3.843 2.222 14.254", "Si -1.918 3.333 15.040", "Si -1.919 3.334 17.398", "Si -1.914 3.333 7.995", "Si -7.689 4.444 8.755", "Si -7.691 4.445 11.110", "Si -5.766 5.556 11.897", "Si -5.767 5.556 14.254", "Si -3.843 6.667 15.041", "Si -3.844 6.668 17.399", "Si -3.839 6.666 7.995", "Si -1.914 1.110 8.755", "Si -1.916 1.111 11.110", "Si -7.691 2.222 11.897", "Si -7.692 2.222 14.254", "Si -5.768 3.333 15.040", "Si -5.769 3.334 17.398", "H -5.764 3.333 6.500", "H -7.689 6.666 6.500", "H -1.914 3.333 6.500", "H -3.839 6.666 6.500", "Si -5.769 1.111 18.185", "Si -5.771 1.112 20.543", "Si -3.846 2.223 21.330", "Si -3.848 2.224 23.688", "Si -1.924 3.335 24.477", "Si -1.927 3.335 26.836", "Si -7.701 4.447 27.620", "Si -7.705 4.447 29.979", "Si -5.787 5.563 30.772", "Si -7.694 4.445 18.184", "Si -7.695 4.445 20.542", "Si -5.770 5.556 21.327", "Si -5.771 5.556 23.684", "Si -3.848 6.668 24.470", "Si -3.850 6.668 26.827", "Si -1.921 1.106 27.607", "Si -1.919 1.102 29.961", "Si -7.706 2.220 30.753", "Si -1.919 1.111 18.186", "Si -1.921 1.112 20.544", "Si -7.696 2.223 21.331", "Si -7.697 2.224 23.690", "Si -5.772 3.335 24.477", "Si -5.774 3.337 26.837", "Si -3.850 4.451 27.625", "Si -3.853 4.455 29.987", "Si -1.925 5.557 30.784", "Si -3.844 4.445 18.184", "Si -3.845 4.445 20.541", "Si -1.921 5.556 21.329", "Si -1.922 5.557 23.686", "Si -7.695 6.667 24.469", "Si -7.695 6.666 26.825", "Si -5.773 1.112 27.617", "Si -5.773 1.114 29.975", "Si -3.835 2.222 30.738", "Si -5.798 5.563 33.134", "Si -3.870 0.010 33.894", "Si -3.900 0.019 36.244", "Si -2.466 1.166 39.442", "Si -7.708 2.221 33.108", "Si -5.756 3.308 33.832", "Si -5.720 3.309 36.163", "Si -3.847 4.466 37.010", "Si -4.459 4.518 39.267", "Si -1.931 5.559 33.153", "Si -0.018 0.022 33.955", "Si -0.022 0.046 36.338", "Si -5.736 1.171 39.537", "Si -3.822 2.220 33.085", "Si -1.918 3.331 33.937", "Si -1.917 3.329 36.315", "Si -7.625 4.435 36.931", "Si -6.796 4.504 39.088", "Ni -0.251 4.511 40.892", "Ni -4.119 6.390 40.586", "Ni -2.935 6.154 42.953", "Ni -6.649 4.504 42.990", "Si -1.287 4.507 42.937", "Si -6.411 6.209 41.332", "Si -1.841 6.068 40.905", "Si -4.433 4.504 42.044", "Ni -4.482 4.506 44.382", "Ni -0.663 6.203 44.421", "Si -2.921 6.168 45.222", "Si -6.087 6.167 44.586", "Si -0.969 4.506 45.960", "Ni -0.275 1.161 40.704", "Ni -4.120 2.625 40.572", "Ni -2.932 2.857 42.950", "Ni -6.735 1.175 43.041", "Si -1.319 1.171 42.796", "Si -6.422 2.802 41.316", "Si -1.830 2.938 40.898", "Si -4.513 1.179 42.290", "Ni -4.459 1.173 44.488", "Ni -0.663 2.810 44.419", "Si -2.919 2.846 45.221", "Si -6.087 2.845 44.589", "Si -0.984 1.173 45.986", "Si -5.783 1.142 37.133", "Si -2.011 1.109 37.122", "Ni -7.106 6.168 46.731", "Ni -3.223 4.506 46.779", "Si -5.490 4.506 46.557", "Ni -0.964 4.506 48.223", "Ni -4.854 6.166 48.154", "Ni -3.620 6.172 50.486", "Ni -7.413 4.506 50.539", "Si -1.994 4.506 50.356", "Si -7.100 6.171 48.990", "Si -2.577 6.169 48.375", "Si -5.177 4.506 49.728", "Ni -5.131 4.506 51.980", "Ni -1.325 6.173 51.924", "Ni -0.077 6.173 54.255", "Ni -3.883 4.506 54.311", "Si -6.162 4.506 54.104", "Si -3.571 6.173 52.748", "Si -6.744 6.173 52.130", "Si -1.636 4.506 53.486", "Ni -7.107 2.845 46.732", "Ni -3.230 1.173 46.799", "Si -5.508 1.172 46.588", "Ni -0.968 1.173 48.227", "Ni -4.854 2.846 48.154", "Ni -3.620 2.840 50.486", "Ni -7.413 1.172 50.532", "Si -1.996 1.172 50.365", "Si -7.100 2.842 48.990", "Si -2.577 2.843 48.376", "Si -5.171 1.172 49.724", "Ni -5.131 1.172 51.980", "Ni -1.325 2.839 51.924", "Ni -0.077 2.839 54.255", "Ni -3.883 1.172 54.311", "Si -6.162 1.172 54.104", "Si -3.571 2.839 52.748", "Si -6.744 2.839 52.130", "Si -1.636 1.172 53.486"], "doped": ["Si -5.764 3.333 8.174", "Si -3.839 4.444 8.934", "Si -3.838 4.441 11.289", "Si -1.913 5.552 12.076", "Si -1.913 5.550 14.432", "Si -7.687 6.660 15.218", "Si -7.687 6.658 17.576", "Si -7.689 6.666 8.174", "Si -5.764 1.110 8.934", "Si -5.763 1.107 11.289", "Si -3.838 2.218 12.076", "Si -3.838 2.216 14.432", "Si -1.913 3.326 15.218", "Si -1.912 3.324 17.576", "Si -1.914 3.333 8.174", "Si -7.689 4.444 8.934", "Si -7.688 4.441 11.289", "Si -5.763 5.552 12.076", "Si -5.763 5.550 14.432", "Si -3.838 6.660 15.218", "Si -3.837 6.658 17.576", "Si -3.839 6.666 8.174", "Si -1.914 1.110 8.934", "Si -1.913 1.107 11.289", "Si -7.688 2.218 12.076", "Si -7.687 2.216 14.432", "Si -5.762 3.326 15.218", "Si -5.762 3.324 17.576", "H -5.764 3.333 6.679", "H -7.689 6.666 6.679", "H -1.914 3.333 6.679", "H -3.839 6.666 6.679", "Si -5.762 1.101 18.362", "Si -5.761 1.098 20.719", "Si -3.836 2.209 21.505", "Si -3.836 2.206 23.862", "Si -1.912 3.317 24.648", "Si -1.912 3.313 27.005", "Si -7.686 4.421 27.793", "Si -7.688 4.413 30.150", "Si -5.768 5.536 30.926", "Si -7.687 4.434 18.362", "Si -7.686 4.432 20.719", "Si -5.761 5.543 21.505", "Si -5.760 5.540 23.862", "Si -3.836 6.651 24.647", "Si -3.836 6.648 27.004", "Si -1.910 1.088 27.788", "Si -1.909 1.083 30.143", "Si -7.689 2.186 30.938", "Si -1.912 1.101 18.362", "Si -1.911 1.098 20.719", "Si -7.686 2.208 21.506", "Si -7.685 2.205 23.864", "Si -5.760 3.317 24.649", "Si -5.759 3.315 27.006", "Si -3.835 4.427 27.794", "Si -3.834 4.427 30.152", "Si -1.906 5.531 30.940", "Si -3.837 4.435 18.362", "Si -3.836 4.432 20.719", "Si -1.911 5.543 21.506", "Si -1.910 5.540 23.864", "Si -7.683 6.650 24.652", "Si -7.681 6.647 27.011", "Si -5.756 1.094 27.797", "Si -5.752 1.095 30.156", "Si -3.820 2.208 30.941", "Si -5.780 5.529 33.279", "Si -3.846 -0.024 34.026", "Si -3.855 0.021 36.367", "Si -2.502 1.164 39.432", "Si -7.692 2.178 33.298", "Si -5.760 3.293 34.024", "Si -5.880 3.398 36.361", "Si -3.794 4.420 37.082", "Si -4.588 4.542 39.273", "Si -1.902 5.523 33.301", "Si 0.008 -0.038 34.133", "Si 0.024 -0.239 36.523", "Si -5.726 1.160 39.527", "Si -3.803 2.212 33.301", "Si -1.878 3.316 34.136", "Si -1.671 3.416 36.514", "B -7.595 4.394 37.032", "Si -6.971 4.503 38.908", "Ni -0.270 4.526 40.847", "Ni -4.151 6.402 40.613", "Ni -2.956 6.159 42.961", "Ni -6.664 4.490 42.965", "Si -1.304 4.511 42.910", "Si -6.421 6.213 41.348", "Si -1.881 6.063 40.902", "Si -4.444 4.504 42.027", "Ni -4.500 4.507 44.373", "Ni -0.682 6.198 44.419", "Si -2.939 6.167 45.226", "Si -6.104 6.167 44.575", "Si -0.985 4.509 45.964", "Ni -0.296 1.133 40.715", "Ni -4.151 2.626 40.578", "Ni -2.947 2.861 42.950", "Ni -6.754 1.192 43.043", "Si -1.339 1.173 42.802", "Si -6.455 2.801 41.275", "Si -1.844 2.934 40.884", "Si -4.534 1.194 42.303", "Ni -4.475 1.176 44.497", "Ni -0.679 2.822 44.413", "Si -2.935 2.852 45.220", "Si -6.100 2.850 44.594", "Si -0.997 1.177 45.980", "Si -5.811 1.120 37.151", "Si -1.899 1.094 37.162", "Ni -7.118 6.171 46.730", "Ni -3.236 4.508 46.785", "Si -5.501 4.509 46.554", "Ni -0.972 4.507 48.226", "Ni -4.862 6.167 48.154", "Ni -3.625 6.173 50.486", "Ni -7.419 4.508 50.539", "Si -2.000 4.507 50.359", "Si -7.107 6.172 48.990", "Si -2.584 6.171 48.376", "Si -5.184 4.508 49.729", "Ni -5.131 4.506 51.980", "Ni -1.325 6.173 51.924", "Ni -0.077 6.173 54.255", "Ni -3.883 4.506 54.311", "Si -6.162 4.506 54.104", "Si -3.571 6.173 52.748", "Si -6.744 6.173 52.130", "Si -1.636 4.506 53.486", "Ni -7.120 2.847 46.733", "Ni -3.241 1.176 46.800", "Si -5.520 1.174 46.592", "Ni -0.975 1.175 48.226", "Ni -4.863 2.848 48.156", "Ni -3.625 2.841 50.487", "Ni -7.419 1.173 50.533", "Si -2.001 1.173 50.366", "Si -7.107 2.843 48.992", "Si -2.586 2.845 48.376", "Si -5.177 1.173 49.725", "Ni -5.131 1.172 51.980", "Ni -1.325 2.839 51.924", "Ni -0.077 2.839 54.255", "Ni -3.883 1.172 54.311", "Si -6.162 1.172 54.104", "Si -3.571 2.839 52.748", "Si -6.744 2.839 52.130", "Si -1.636 1.172 53.486"]}, "notes_on_the_results": {"warnings": ["In r²SCAN the Fermi level of the doped cell lies at or past a band edge of Si. Carriers then limit the shift, which depends on the method's gap and the slab's thickness.", "In HSE06 the Fermi level of the doped cell lies at or past a band edge of Si. Carriers then limit the shift, which depends on the method's gap and the slab's thickness."]}, "run_times": ["r²SCAN relaxation in our DFT code, 39 runs (152 to 304 atoms): 154 to 517 s each on 16 vCPUs (AMD EPYC, Intel Xeon).", "search of the dopant's sites with the learned potential PET-MAD (152 atoms): 523 s on 16 vCPUs (Intel Xeon).", "r²SCAN single point in our DFT code, 30 runs (2 to 304 atoms): 3 to 654 s each on 16 vCPUs (AMD EPYC).", "HSE06 single point in our DFT code, 10 runs (152 atoms): 279 to 542 s each on 32 vCPUs (AMD EPYC).", "r²SCAN band edges of a bulk crystal in our DFT code, 2 runs (2 atoms): 5 s each on 16 vCPUs (AMD EPYC).", "HSE06 band edges of a bulk crystal in our DFT code (2 atoms): 7 s on 16 vCPUs (AMD EPYC)."]}